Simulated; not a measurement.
{"formula": "C15H11AgCl3N5O3", "space_group": "P-1", "property": "relaxed structure and formation energy", "method": {"name": "r²SCAN+rVV10", "program": "dft", "known_error": "On molecular and organic crystals with hydrogen in our tests, none with a Hubbard U, it put 14 formation energies 0.1 eV per atom below their measured enthalpies, and made volumes 5% too small, on average. Its competing phases and elements may have used any of our builds. Put on one zero, their energies agreed within 0.13 meV per atom in nine of ten, but about one magnetic run in fifty ended in another state."}, "notes": ["The hull is built from a list of measured and predicted phases of these elements, in the same method. Most of those were relaxed by a learned potential and then loosely by DFT, which in a few left the potential's cell as it was.", "In our tests the cohesive energies of 22 transition metals missed by 0.4 eV per atom on average, and a compound carries its elements' errors in proportion.", "The formation energy leaves out zero-point energy, which matters with so much hydrogen.", "An organic compound can lie far above the hull and still keep, since its bonds change only over high barriers.", "The groups are judged by their atoms' distances, and leave out bonds to metals.", "A label such as C1 counts that element's sites, in the structure's order.", "The formation energy is relative to fcc Ag, graphite, O₂ molecules, N₂ molecules, H₂ molecules and Cl₂ molecules.", "Our list of phases has no other structure of this formula, so none was compared.", "r²SCAN+rVV10 puts Cu's and Ag's filled d levels too high, so such a compound's gap is typically 0.6 to 1.1 eV too narrow, and can close."], "structure": {"cell": {"a": 8.099, "b": 9.499, "c": 12.378, "alpha": 79.38, "beta": 83.81, "gamma": 64.53}, "sites": [["Ag", "2i", 0.0816, 0.2972, 0.4549], ["C", "2i", 0.1177, 0.7642, 0.3223], ["C", "2i", 0.1592, 0.2279, 0.0136], ["C", "2i", 0.2173, 0.739, 0.2236], ["C", "2i", 0.2242, 0.4836, 0.2621], ["C", "2i", 0.2783, 0.5916, 0.1925], ["C", "2i", 0.3495, 0.9404, 0.4392], ["C", "2i", 0.3623, 0.6525, 0.996], ["C", "2i", 0.3692, 0.1743, 0.6578], ["C", "2i", 0.3916, 0.5457, 0.0938], ["C", "2i", 0.3843, 0.0207, 0.6878], ["C", "2i", 0.422, 0.623, 0.5612], ["C", "2i", 0.4207, 0.4781, 0.6036], ["C", "2i", 0.4696, 0.6072, 0.903], ["C", "2i", 0.4955, 0.8027, 0.4118], ["C", "2i", 0.5003, 0.6472, 0.4569], ["O", "2i", 0.0397, 0.6861, 0.7437], ["O", "2i", 0.0428, 0.8833, 0.6238], ["O", "2i", 0.0743, 0.8771, 0.7974], ["N", "2i", 0.0526, 0.8153, 0.7224], ["N", "2i", 0.0776, 0.6538, 0.3872], ["N", "2i", 0.1282, 0.5136, 0.3552], ["N", "2i", 0.3411, 0.0844, 0.4057], ["N", "2i", 0.4765, 0.1051, 0.3438], ["H", "2i", 0.0351, 0.2782, 0.0636], ["H", "2i", 0.0667, 0.877, 0.3515], ["H", "2i", 0.2473, 0.8329, 0.1747], ["H", "2i", 0.2342, 0.9351, 0.4902], ["H", "2i", 0.2526, 0.7699, 0.992], ["H", "2i", 0.2582, 0.3679, 0.2419], ["H", "2i", 0.2522, 0.2722, 0.6859], ["H", "2i", 0.2786, -0.0046, 0.7375], ["H", "2i", 0.3667, 0.7175, 0.61], ["H", "2i", 0.3616, 0.4619, 0.6853], ["H", "2i", 0.4438, 0.69, 0.8269], ["Cl", "2i", 0.1358, 0.0949, 0.9398], ["Cl", "2i", 0.189, 0.3821, 0.9212], ["Cl", "2i", 0.3423, 0.1259, 0.1047]], "relaxed_in": "r²SCAN+rVV10", "before_relaxation": {"source": "a measured one from the Crystallography Open Database", "space_group": "P-1", "cell": {"a": 8.396, "b": 9.54, "c": 12.438, "alpha": 80.05, "beta": 82.9, "gamma": 64.95}, "sites": [["Ag", "2i", 0.0827, 0.2986, 0.4523], ["C", "2i", 0.1099, 0.7654, 0.3207], ["C", "2i", 0.1586, 0.2274, 0.0145], ["C", "2i", 0.2116, 0.7392, 0.2233], ["C", "2i", 0.2319, 0.4829, 0.2643], ["C", "2i", 0.2783, 0.5922, 0.1932], ["C", "2i", 0.3494, 0.9398, 0.4391], ["C", "2i", 0.3613, 0.6462, 0.9959], ["C", "2i", 0.3785, 0.1733, 0.6579], ["C", "2i", 0.3923, 0.5459, 0.0932], ["C", "2i", 0.3951, 0.0207, 0.689], ["C", "2i", 0.4242, 0.6221, 0.5616], ["C", "2i", 0.4258, 0.4781, 0.6041], ["C", "2i", 0.4678, 0.601, 0.9032], ["C", "2i", 0.4914, 0.8032, 0.4114], ["C", "2i", 0.4975, 0.6463, 0.4567], ["O", "2i", 0.0404, 0.6847, 0.7415], ["O", "2i", 0.0423, 0.8781, 0.6222], ["O", "2i", 0.0877, 0.8694, 0.7923], ["N", "2i", 0.0569, 0.8111, 0.7194], ["N", "2i", 0.0737, 0.6561, 0.3864], ["N", "2i", 0.1343, 0.5117, 0.3564], ["N", "2i", 0.3385, 0.0831, 0.4063], ["N", "2i", 0.4703, 0.1031, 0.3416], ["H", "2i", 0.0508, 0.274, 0.0603], ["H", "2i", 0.0646, 0.8651, 0.3409], ["H", "2i", 0.2339, 0.8191, 0.1795], ["H", "2i", 0.2568, 0.9287, 0.4836], ["H", "2i", 0.2684, 0.7445, 0.993], ["H", "2i", 0.2726, 0.3828, 0.2453], ["H", "2i", 0.2824, 0.2569, 0.6832], ["H", "2i", 0.3056, 0.005, 0.7342], ["H", "2i", 0.3737, 0.704, 0.6033], ["H", "2i", 0.3755, 0.464, 0.6737], ["H", "2i", 0.4461, 0.6688, 0.838], ["Cl", "2i", 0.1343, 0.0942, 0.9438], ["Cl", "2i", 0.1873, 0.3774, 0.9216], ["Cl", "2i", 0.3357, 0.1299, 0.0998]]}}, "values": {"formation_energy_eV_per_atom": -0.021, "energy_above_hull_meV_per_atom": 462, "cohesive_energy_eV_per_atom": 4.78, "band_gap_eV": 1.76, "gap_is_direct": true, "least_direct_gap_eV": 1.76, "density_g_per_cm3": 2.06, "volume_Å3_per_atom": 11.11, "magnetic_order": "none", "covalent_groups_of_non_metals_per_formula_unit": {"C14H10N4": 1, "CHCl3": 1, "NO3": 1}, "dimensions_of_bonding": 2, "is_polar": false, "nearest_neighbours_Å": {"C–H": 1.08, "O–N": 1.25, "C–N": 1.32, "C–C": 1.38, "C–Cl": 1.77, "Ag–N": 2.23}, "neighbours": {"Ag": "3 N (1 at 2.23, 1 at 2.32 and 1 at 2.35 Å) and 2 O at 2.69 and 2.70 Å", "C1, C4, C6 and C10": "1 H at 1.08 to 1.09 Å, 1 N at 1.32 to 1.33 Å and 1 C at 1.39 to 1.40 Å (N–C–C 123 to 124°)", "C2": "1 H at 1.09 Å and 3 Cl at 1.77 Å", "C3, C7, C8, C11, C12 and C13": "1 H at 1.08 Å and 2 C at 1.38 to 1.40 Å (C–C–C 118 to 121°)", "C5, C9, C14 and C15": "3 C at 1.38 to 1.47 Å", "O1 and O2": "1 N at 1.25 to 1.26 Å and 1 Ag at 2.69 to 2.70 Å (N–O–Ag 96°)", "O3": "1 N at 1.25 Å", "N1": "3 O (2 at 1.25 and 1 at 1.26 Å)", "N2, N3 and N4": "1 C at 1.32 to 1.33 Å, 1 N at 1.33 to 1.34 Å (C–N–N 119 to 121°) and 1 Ag at 2.23 to 2.35 Å", "N5": "1 C at 1.33 Å and 1 N at 1.33 Å (C–N–N 119°)", "H1, H2, H3, H4, H5, H6, H7, H8, H9, H10 and H11": "1 C at 1.08 to 1.09 Å", "Cl1, Cl2 and Cl3": "1 C at 1.77 Å"}, "shortest_distances_of_other_pairs_Å": {"Ag–Ag": 3.84}, "lowest_mixture_of_other_formulas": [{"formula": "NH4Cl", "space_group": "P-43m", "share_of_atoms": 0.316, "formation_energy_eV_per_atom": -0.706, "structure_is_from": "the Materials Project"}, {"formula": "C3H3O3N3", "space_group": "C2/c", "share_of_atoms": 0.316, "formation_energy_eV_per_atom": -0.711, "structure_is_from": "the Materials Project"}, {"formula": "C", "share_of_atoms": 0.316}, {"formula": "AgCl", "space_group": "Fm-3m", "share_of_atoms": 0.053, "formation_energy_eV_per_atom": -0.673, "structure_is_from": "the Materials Project"}], "energy_above_that_mixture_meV_per_atom": 462}, "measured": ["Measured at an unlisted temperature: a = 8.396 Å, b = 9.540 Å, c = 12.438 Å, α = 80.05°, β = 82.90° and γ = 64.95° (Degtyarenko et al., New Journal of Chemistry, 2008; COD 7051941). The relaxed volume is 4.8% smaller. In the measured cell, the relaxed fractional coordinates put every atom but H within 0.13 Å of its measured place, and every H within 0.28 Å. A measured place of H is often rough, above all where it was found with X-rays, which hardly see H and put it too near the atom that it is bonded to."], "notes_on_the_results": {"notes": ["DFT reaches this structure both by itself and after a learned potential has taken the relaxation's first steps. No distortion of lower symmetry was looked for, except any that an order of spins or orbitals brings, so the crystal may be unstable against one.", "The strongest bonds, judged by their lengths, form layers and separate CHCl₃ and NO₃ groups, and the shortest contact between those is O–H at 2.13 Å. Between atoms other than H it is Ag–O at 2.69 Å.", "No moments survive from a start with parallel spins.", "The band gap is direct, at the zone-boundary point k = (0, 0.5, 0). The valence bands are as high at the zone-boundary point k = (0, 0.5, 0.5), to within 0.01 eV. Here k is in the reciprocal axes of the conventional cell."]}, "run_times": {"relaxation_and_ground_state": ["The learned potential PET-MAD, first guess at the structure, which DFT may not use (76 atoms): 42 s on 4 vCPUs (Intel Xeon).", "r²SCAN+rVV10 single point, 2 runs (76 atoms, 12 k-points, spin-polarised): 18 to 20 s each on 16 vCPUs (AMD EPYC).", "r²SCAN+rVV10 relaxation, 4 runs (76 atoms): from 15 s (18 k-points, 2 steps) to 54 s (12 k-points, 13 steps) on 16 vCPUs (AMD EPYC), summing to 2.2 min.", "r²SCAN+rVV10 single point with band energies, 3 runs (76 atoms, 18 k-points): from 34 s (bands at 45 k-points) to 66 s (bands at 95 k-points) on 16 vCPUs, summing to 2.3 min.", "Together these used 86 vCPU-minutes."]}}